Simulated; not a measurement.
{"formula": "YCo", "space_group": "Pm-3m", "property": "magnetic ground state among collinear orders", "method": {"name": "r²SCAN", "program": "dft", "known_error": "On metals of V to Ni other than oxides and halides in our tests, it told rightly whether a magnet has a net moment or is an antiferromagnet in 82 of 96, made strong magnets' net moments 14% too large on average, and gave moments to 13 of 22 that have no magnetic order. Its competing phases and elements may have used any of our builds. Put on one zero, their energies agreed within 0.13 meV per atom in nine of ten, but about one magnetic run in fifty ended in another state."}, "notes": ["The moments are spins alone, and a site's is that within a sphere whose radius is about 0.4 of its atom's shortest bond.", "r²SCAN puts the magnetic metals Cr, Fe and Co too low in energy beside many of their compounds, so one that has been made can seem unstable, most of all where that element is among its competing phases.", "Plain r²SCAN's moments in the antiferromagnetic metals that we tested were about right where the measured ones are large, but 1 to 2 μB too high where those are about 2 μB or less. Plain r²SCAN also gives moments, small or large, to many metals that have no magnetic order."], "caution": "Some of these results are doubtful; see the notes after them.", "values": {"magnetic_order": "antiferromagnetic", "kind_of_order_is_decided_in_this_method": true, "net_moment_μB_per_formula_unit": 0.0, "site_moments_μB": {"Co": [1.44, -1.44]}, "list_of_orders": [{"order": "the ground state's order (spins opposed in 1/3 of the Co–Co pairs at 3.38 Å)", "energy_meV_per_magnetic_atom": -9.7}, {"order": "parallel spins", "energy_meV_per_magnetic_atom": 0}, {"order": "spins opposed in 1/6 of the Co–Co pairs at 3.38 Å", "energy_meV_per_magnetic_atom": 10.0}, {"order": "spins opposed in 2/3 of the Co–Co pairs at 3.38 Å", "energy_meV_per_magnetic_atom": 108}, {"order": "spins opposed in all of the Co–Co pairs at 3.38 Å", "energy_meV_per_magnetic_atom": 236}]}, "measured": ["Measured on YCo (amorphous): saturation moment per atom 0.3 μB (film, 4.2 K)."], "structure": {"cell": {"a": 3.391}, "sites": [["Y", "1a", 0, 0, 0], ["Co", "1b", 0.5, 0.5, 0.5]], "relaxed_in": "r²SCAN", "starting_structure": "a calculated one from the Open Quantum Materials Database"}, "ground_state": {"method": "r²SCAN", "program": "dft", "energy_above_hull_meV_per_atom": 26}, "notes_on_the_results": {"notes": ["By their coarse meshes of k-points, the list's energies can be several meV off.", "The crystal lies 26 meV per atom above another structure of this formula, one from the Materials Project in space group R-3m.", "Another structure of this formula, one from the Materials Project in space group Cmcm, lies 8 meV per atom below the crystal.", "Spins are opposed in 1/3 of the Co–Co pairs at 3.39 Å and in 2/3 at 4.80 Å. The spins form alternating (100) layers, 3.4 Å apart.", "This is the lowest state found from seven collinear starts. The list's distances and energies, per Co, are from rougher runs with fewer k-points, on the structure relaxed from parallel spins. With the two compared states relaxed and with the full k-points, this state lies 18.7 meV per Co below parallel spins. The list leaves out the state without moments, which lies at +329.", "In its magnetic order, a distortion strains the crystal by up to 1.5%, which is averaged out in the structure that is given."]}}